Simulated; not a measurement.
{"formula": "LiSr3AuO6", "space_group": "R-3c", "property": "elastic stiffness", "method": {"name": "r²SCAN, from the stresses under strains of about 1% with the atoms relaxed, at 0 K", "program": "dft", "known_error": "In our tests of r²SCAN on semiconductors and insulators without moments, the bulk modulus was typically 6% from the measured one (167 crystals), and the shear modulus 4%, mostly too high (57)."}, "notes": ["The constants are the independent ones, in Voigt's notation, with x along a and y in the plane of a and b.", "The first three moduli are a polycrystal's, as Hill's means of Reuss's and Voigt's bounds, and they give the sound speeds and the Debye temperature. The hydrostatic bulk modulus is a single crystal's, in the limit of zero pressure. The minimum conductivity is Cahill's estimate of what vibrations alone would carry in the same solid fully disordered, at high temperature, and isn't the crystal's.", "An elastically stable crystal can still have unstable vibrations.", "The values leave out spin–orbit coupling.", "The remaining notes are on the crystal's structure and ground state.", "In our tests on compounds of Rh, Ir, Pd, Pt or Au with oxygen or a halogen, the gap in r²SCAN was typically 30 to 50% narrower than HSE06's, which may itself be too wide."], "values": {"bulk_modulus_GPa": 102, "shear_modulus_GPa": 55.3, "young_modulus_GPa": 141, "poisson_ratio": 0.27, "elastically_stable": true, "elastic_constants_GPa": {"C11": 189, "C12": 75.3, "C13": 52.9, "C33": 179, "C44": 48.5, "C14": -2.7}, "density_g_per_cm3": 6.19, "hydrostatic_bulk_modulus_GPa": 102, "bulk_modulus_bounds_GPa": [102, 102], "shear_modulus_bounds_GPa": [54.8, 55.8], "universal_anisotropy_index": 0.1, "bulk_over_shear_modulus": 1.84, "young_moduli_along_x_y_z_GPa": [152, 152, 158], "linear_compressibilities_along_x_y_z_per_TPa": [3.03, 3.03, 3.79], "longitudinal_sound_speed_km_per_s": 5.33, "transverse_sound_speed_km_per_s": 2.99, "mean_sound_speed_km_per_s": 3.33, "debye_temperature_K": 414, "minimum_lattice_thermal_conductivity_W_per_m_K": 1.1}, "structure": {"cell": {"a": 9.657, "c": 11.214}, "sites": [["Li", "6a", 0, 0, 0.25], ["Sr", "18e", 0.3597, 0, 0.25], ["Au", "6b", 0, 0, 0], ["O", "36f", 0.0225, 0.1768, 0.3927]], "relaxed_in": "r²SCAN", "starting_structure": "a calculated one from the Open Quantum Materials Database"}, "ground_state": {"method": "r²SCAN", "program": "dft", "energy_above_hull_meV_per_atom": 0, "magnetic_order": "none"}, "run_times": {"this_property": ["r²SCAN relaxation in a fixed cell for the elastic constants, 5 runs (22 atoms, 80 k-points): from 9 s to 49 s (both of those: 4 steps) on 16 vCPUs, summing to 1.9 min."]}}